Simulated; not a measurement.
{"formula": "SrZr4(AsO4)6", "space_group": "R-3", "property": "orbital make-up of the electronic states", "method": {"name": "r²SCAN, with Löwdin's projections of the states", "program": "our DFT code", "known_error": "In our tests on 61 crystals, our DFT code and VASP agreed within 0.05 eV on a centre and 1 point on a share nine times in ten, but another choice of orbitals often changes a share by 10 to 60% of itself, and typically moves a centre by 0.1 eV, or by 0.3 for an early metal's d and 0.7 for a metal's p."}, "notes": ["Our DFT code projects the states on free atoms' orbitals, made orthogonal by Löwdin's method, and our own script averages over energy, so counts and shares are approximate.", "A shell's centre is the mean energy of the middle 80% of its filled states, over all its element's atoms, and its marks are the means around their 10% and 90% points. Its count includes its share of the bonds, so a formally empty shell has one too.", "What a shell has below the lowest energy that is counted, as in the 2s bands of N, O and F, is left out, so its count can be short.", "Energies are from the valence-band top, and states are counted down to −12 eV, or −17 for As 4s. A shell may have gaps between its marks, so its centre is a mean and needn't be a level. Weight in a distant band can pull a mark far out, and the centre too.", "The shares of the highest filled and the lowest empty state are means over any states that are degenerate with them. Those within 0.3 eV can differ, since a flatter band nearby can outweigh that state.", "The rest of the states lies in shells that aren't named, such as most elements' outer s, or in no orbital, as between the atoms. Most metals' empty p shells aren't projected on, so their neighbours' counts and shares take in part of that weight.", "The empty d shell of Sr is projected on for the shares, and not for the counts.", "The d shell of Sr is wide enough to take in part of the neighbours' states, so its weight in the filled states can be too high.", "The remaining notes are on the crystal's structure and ground state.", "The gap in r²SCAN is typically 20 to 30% too narrow, by our tests."], "structure": {"cell": {"a": 8.992, "c": 24.056}, "sites": [["Sr", "3a", 0, 0, 0], ["Zr", "6c", 0, 0, 0.1469], ["Zr", "6c", 0, 0, 0.3561], ["As", "18f", 0.0073, 0.287, 0.7477], ["O", "18f", 0.0131, 0.1811, 0.0862], ["O", "18f", 0.0019, 0.8111, 0.192], ["O", "18f", 0.0727, 0.2191, 0.4016], ["O", "18f", 0.0805, 0.216, 0.696]], "relaxed_in": "r²SCAN", "starting_structure": "a calculated one from the Materials Project"}, "values": {"filled_shells": {"Zr 4d": {"electrons_per_atom": 1.7, "centre_eV": -3.07, "lower_mark_eV": -6.3, "upper_mark_eV": -1.1}, "As 4s": {"electrons_per_atom": 0.5, "centre_eV": -8.02, "lower_mark_eV": -8.3, "upper_mark_eV": -7.6}, "As 4p": {"electrons_per_atom": 1.1, "centre_eV": -4.38, "lower_mark_eV": -5.1, "upper_mark_eV": -2.3}, "O 2p": {"electrons_per_atom": 5.0, "centre_eV": -1.95, "lower_mark_eV": -5.3, "upper_mark_eV": -0.3}}, "shares_within_0.3_eV_of_the_valence_band_top_percent": {"O 2p": 98, "the rest": 1}, "shares_within_0.3_eV_of_the_conduction_band_bottom_percent": {"Zr 4d": 61, "O 2p": 13, "As 4s": 13, "As 4p": 3, "Sr 4d": 1, "the rest": 10}, "shares_of_the_highest_filled_state_percent": {"O 2p": 98, "the rest": 1}, "shares_of_the_lowest_empty_state_percent": {"Zr 4d": 60, "As 4s": 16, "O 2p": 13, "As 4p": 3, "the rest": 9}}, "ground_state": {"method": "r²SCAN", "program": "our DFT code", "energy_above_hull_meV_per_atom": 0, "magnetic_order": "none"}, "run_times": {"this_property": ["Our DFT code, r²SCAN single point with density of states, 2 runs (35 atoms, 4×4×4 k-mesh, 8×8×8 k-mesh for the density of states): 48 to 75 s each on 16 vCPUs (AMD EPYC).", "Of these, the runs added for the analysis of the shells (methods run: r²SCAN) used 20 vCPU-minutes.", "Of these, the runs added for the analysis of the band edges (methods run: r²SCAN) used 13 vCPU-minutes.", "A calculation may also rest on runs that weren't added for it."]}}